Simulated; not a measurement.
{"formula": "AsTeSe2", "space_group": "P1", "property": "effective masses", "method": {"name": "r²SCAN+rVV10 without spin–orbit coupling or phonons, as the bare bands' conductivity masses, averaged over each edge's carriers at 300 K", "program": "The DFT code and BoltzTraP2 26.3.1", "known_error": "In our tests against HSE06 with spin–orbit coupling, r²SCAN's mean masses were 8% off for the electrons of 12 semiconductors and 13% off for the holes of nine, which were mostly too light."}, "notes": ["A carrier's mass is the harmonic mean over directions.", "The distance to the next band is the least at one k-point, among the states within 0.1 eV of the edge.", "Spin–orbit coupling on its heavy atoms can change the masses markedly.", "Coordinates of k are in the reciprocal axes of the conventional cell.", "The remaining notes are on the crystal's structure and ground state.", "Without spin–orbit coupling, a narrow gap in r²SCAN+rVV10 of a compound of Sb, Te, Hg or Tl can be too wide as well as too narrow."], "caution": "The crystal's structure or ground state is in some doubt; see the notes after the results.", "structure": {"cell": {"a": 4.731, "b": 6.494, "c": 9.32, "alpha": 83.84, "beta": 103.87, "gamma": 113.53}, "sites": [["As", "1a", 0, 0, 0], ["As", "1a", 0.3457, 0.4919, 0.7896], ["Te", "1a", 0.1882, 0.0903, 0.4046], ["Te", "1a", 0.127, 0.4928, 0.3755], ["Se", "1a", -0.1098, 0.4771, 0.5986], ["Se", "1a", 0.0659, 0.3917, -0.0098], ["Se", "1a", 0.5315, 0.8936, 0.8015], ["Se", "1a", 0.7211, 0.8827, 0.1993]], "relaxed_in": "r²SCAN+rVV10", "starting_structure": "a calculated one from the Alexandria database"}, "values": {"electron_mass_mₑ": 0.84, "electron_masses_by_direction_mₑ": {"at 11° from b": 0.39, "at 19° from [11−1]": 1.4, "at 26° from [101]": 3.5}, "electron_mass_within_layers_mₑ": 1.1, "electron_density_of_states_mass_mₑ": 1.2, "effective_density_of_conduction_states_at_300_K_per_cm3": 3.5e+19, "conduction_bottom_at": "zone-boundary point k = (0, 0.5, 0)", "distance_to_the_next_conduction_band_eV": 0.13, "hole_mass_mₑ": 1.0, "hole_masses_by_direction_mₑ": {"at 33° from [11−1]": 0.59, "at 25° from b": 1.4, "at 11° from [111]": 2.1}, "hole_mass_within_layers_mₑ": 1.1, "hole_density_of_states_mass_mₑ": 1.5, "effective_density_of_valence_states_at_300_K_per_cm3": 4.6e+19, "valence_top_at": "near k = (−0.5, 0.46, 0.42)", "distance_to_the_next_valence_band_eV": 0.45}, "ground_state": {"method": "r²SCAN+rVV10", "program": "dft", "energy_above_hull_meV_per_atom": 67, "magnetic_order": "none"}, "notes_on_the_results": {"notes": ["The remaining notes are on the crystal's structure and ground state.", "The crystal's relaxation moved far from the starting structure."]}, "run_times": {"this_property": ["r²SCAN+rVV10 single point with band energies, 5 runs (8 atoms, 48 k-points): from 14 s (bands at 114 k-points) to 21 s (bands at 281 k-points) on 16 vCPUs (AMD EPYC), summing to 87 s.", "r²SCAN+rVV10 single point with band energies (8 atoms, 48 k-points, bands at 1 k-point): 15 s on 4 vCPUs (AMD EPYC).", "BoltzTraP2, band interpolation and Boltzmann transport (8 atoms, 4 bands, 622 irreducible k-points): 8 s on 4 vCPUs (AMD EPYC).", "Together these used 25 vCPU-minutes."]}}